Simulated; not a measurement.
{"formula": "ZnGeAsP", "space_group": "Cc", "property": "Seebeck coefficient against doping and temperature", "of": {"carriers": "holes"}, "method": {"name": "Boltzmann equation at a constant relaxation time, on r²SCAN's bands with spin–orbit coupling", "program": "The DFT code and BoltzTraP2 26.3.1", "known_error": "In our only tests with gaps over 1 eV in r²SCAN, on three oxides and TiCoSb, whose gaps reach 2.2 eV, it fell short of all 14 measured coefficients, typically by a third."}, "notes": ["BoltzTraP2 interpolated the bands from 614 k-points that symmetry leaves distinct, and misses further points near the edges by about 2 meV.", "Each mass is that of one parabolic band with as many holes and the same conductivity or Seebeck coefficient.", "The values without an axis are for grains of all orientations side by side. In so low a symmetry the axes are the conductivity's principal ones, which are found anew at each doping and temperature.", "While one sign of carrier conducts, the coefficient depends on how the relaxation time changes with energy, and not on its length. The second set of values has scattering in proportion to the density of states, which in doped crystals missed measurements by more, nearly always falling short, and sometimes had the wrong sign.", "Doping only moves the Fermi level in the static crystal's bands, which is crude at 10²¹ per cm³. Phonon drag and polarons are left out, and whether the crystal can be so doped or so heated isn't calculated.", "The remaining notes are on the crystal's structure and ground state.", "The gap in r²SCAN is typically 20 to 30% too narrow, by our tests."], "caution": "Some of these results are doubtful; see the notes after them.", "values": {"net_doping_per_cm3": [1e+18, 1e+19, 1e+20, 1e+21], "seebeck_coefficient_microvolt_per_K": {"300 K": [402, 233, 116, 41], "600 K": [564, 371, 202, 78], "900 K": [635, 448, 262, 112]}, "seebeck_coefficient_with_scattering_by_density_of_states_microvolt_per_K": {"300 K": [271, 108, 48, 19], "600 K": [422, 234, 102, 36], "900 K": [508, 321, 156, 54]}, "seebeck_coefficient_by_axis_microvolt_per_K": {"best conducting": {"300 K": [375, 214, 119, 40], "600 K": [558, 367, 203, 77], "900 K": [636, 447, 262, 111]}, "second": {"300 K": [422, 245, 114, 41], "600 K": [568, 374, 201, 79], "900 K": [636, 449, 262, 112]}, "third": {"300 K": [421, 244, 114, 41], "600 K": [566, 372, 201, 79], "900 K": [634, 448, 262, 113]}}, "conductivity_over_relaxation_time_1e18_per_ohm_m_s": {"300 K": [0.078, 0.72, 6.4, 57], "600 K": [0.065, 0.65, 6.2, 56], "900 K": [0.061, 0.61, 5.9, 54]}, "conductivity_over_relaxation_time_by_axis_1e18_per_ohm_m_s": {"best conducting": {"300 K": [0.097, 0.83, 6.8, 63], "600 K": [0.072, 0.71, 6.7, 61], "900 K": [0.067, 0.66, 6.5, 59]}, "second": {"300 K": [0.07, 0.68, 6.4, 56], "600 K": [0.064, 0.63, 6.1, 55], "900 K": [0.06, 0.6, 5.8, 53]}, "third": {"300 K": [0.067, 0.65, 6.0, 53], "600 K": [0.06, 0.6, 5.7, 52], "900 K": [0.057, 0.56, 5.5, 50]}}, "undoped_seebeck_coefficient_microvolt_per_K": {"600 K": -298, "900 K": -186}, "undoped_seebeck_coefficient_with_scattering_by_density_of_states_microvolt_per_K": {"600 K": -182, "900 K": -103}, "undoped_seebeck_coefficient_by_axis_microvolt_per_K": {"best conducting": {"600 K": -386, "900 K": -217}, "second": {"600 K": -321, "900 K": -194}, "third": {"600 K": -161, "900 K": -146}}, "undoped_conductivity_over_relaxation_time_1e18_per_ohm_m_s": {"600 K": 0.0001, "900 K": 0.0092}, "undoped_conductivity_over_relaxation_time_by_axis_1e18_per_ohm_m_s": {"best conducting": {"600 K": 0.00011, "900 K": 0.0096}, "second": {"600 K": 0.0001, "900 K": 0.0091}, "third": {"600 K": 9.1e-05, "900 K": 0.0089}}, "undoped_carriers_of_each_sign_per_cm3": {"600 K": 590000000000000.0, "900 K": 6e+16}, "fermi_level_below_the_valence_band_top_eV": {"300 K": [-0.04, 0.03, 0.13, 0.36], "600 K": [-0.17, -0.05, 0.09, 0.35], "900 K": [-0.33, -0.15, 0.04, 0.33]}, "conductivity_mass_in_electron_masses": {"300 K": [0.36, 0.39, 0.44, 0.49], "600 K": [0.43, 0.43, 0.46, 0.5], "900 K": [0.46, 0.46, 0.47, 0.52]}, "seebeck_mass_in_electron_masses": {"300 K": [0.49, 0.59, 0.93, 1.4], "600 K": [0.86, 0.89, 1.1, 1.4], "900 K": [1.1, 1.1, 1.2, 1.4]}, "highest_power_factor_over_relaxation_time_1e10_W_per_m_K2_s": {"300 K": 11, "600 K": 36, "900 K": 68}, "doping_at_that_power_factor_per_cm3": {"300 K": 5e+20, "600 K": 6e+20, "900 K": 9e+20}, "seebeck_coefficient_at_that_power_factor_microvolt_per_K": {"300 K": 59, "600 K": 101, "900 K": 120}, "with_a_coefficient_of_at_least_100_microvolt_per_K": {"highest_power_factor_over_relaxation_time_1e10_W_per_m_K2_s": {"300 K": 9.2}, "doping_at_that_power_factor_per_cm3": {"300 K": 1e+20}, "seebeck_coefficient_at_that_power_factor_microvolt_per_K": {"300 K": 100}}, "gap_of_these_bands_eV": 1.12}, "structure": {"cell": {"a": 7.87, "b": 7.863, "c": 6.72, "beta": 125.5}, "sites": [["Zn", "4a", 0, 0.1345, 0], ["Ge", "4a", 0.0136, 0.3798, 0.5001], ["As", "4a", 0.1341, 0.1245, 0.7501], ["P", "4a", 0.1317, 0.3781, 0.2505]], "relaxed_in": "r²SCAN", "starting_structure": "a calculated one from the Open Quantum Materials Database"}, "ground_state": {"method": "r²SCAN", "program": "dft", "energy_above_hull_meV_per_atom": 3, "magnetic_order": "none"}, "notes_on_the_results": {"notes": ["The bands have a gap of 1.12 eV, against a gap of 1.15 eV without spin–orbit coupling.", "Within 0.3 eV of their top, the valence bands have maxima at Γ (one valley), at Γ (one valley, 0.09 eV lower) and at Γ (one valley, 0.25 eV lower).", "The undoped values hang on the gap, and the coefficient above all on the assumption that electrons and holes have the same relaxation time. At 600 and 900 K they hold only for a perfect crystal, since a real one's defects can outnumber so few carriers. At 600 K the coefficient can be tens of μV/K off, since the sums count no state over 18 kT from the Fermi level. At 300 K the gap is too wide for the sums to give them.", "The highest power factor is sought among the dopings of 10¹⁷ to 10²¹ per cm³ that give the coefficient the carriers' own sign, and leave the Fermi level within 0.5 eV of the gap. At 300 K its coefficient is under 100 μV/K in size, so the carriers' own conduction of heat would leave a poor thermoelectric."]}, "run_times": {"this_property": ["r²SCAN+SOC single point with band energies, 4 runs (8 atoms, 60 k-points): from 9 s (bands at 17 k-points) to 54 s (bands at 295 k-points) on 16 vCPUs (AMD EPYC), summing to 2.2 min.", "BoltzTraP2, band interpolation and Boltzmann transport (8 atoms, 14 bands, 614 irreducible k-points): 37 s on 4 vCPUs (AMD EPYC).", "BoltzTraP2, band interpolation and search for valleys (8 atoms, 14 bands, 614 irreducible k-points): 33 s on 4 vCPUs (AMD EPYC).", "Together these used 40 vCPU-minutes."]}}